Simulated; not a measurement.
{"formula": "Sm3InS6", "space_group": "Pnnm", "property": "orbital make-up of the electronic states", "method": {"name": "r²SCAN, with Löwdin's projections of the states", "program": "our DFT code", "known_error": "In our tests on 61 crystals, our DFT code and VASP agreed within 0.05 eV on a centre and 1 point on a share nine times in ten, but another choice of orbitals often changes a share by 10 to 60% of itself, and typically moves a centre by 0.1 eV, or by 0.3 for an early metal's d and 0.7 for a metal's p."}, "notes": ["Our DFT code projects the states on free atoms' orbitals, made orthogonal by Löwdin's method, and our own script averages over energy, so counts and shares are approximate.", "A shell's centre is the mean energy of the middle 80% of its filled states, over all its element's atoms, and its marks are the means around their 10% and 90% points. Its count includes its share of the bonds, so a formally empty shell has one too.", "Energies are from the valence-band top, and states are counted down to −17 eV. A shell may have gaps between its marks, so its centre is a mean and needn't be a level. Weight in a distant band can pull a mark far out, and the centre too.", "The shares of the highest filled and the lowest empty state are means over any states that are degenerate with them. Those within 0.3 eV can differ, since a flatter band nearby can outweigh that state.", "The rest of the states lies in shells that aren't named, such as most elements' outer s, or in no orbital, as between the atoms. Most metals' empty p shells aren't projected on, so their neighbours' counts and shares take in part of that weight.", "The d shell of Sm is wide enough to take in part of the neighbours' states, so its weight in the filled states can be too high.", "These states are calculated without spin–orbit coupling, which would split In 5p.", "The remaining notes are on the crystal's structure and ground state.", "Sm is calculated as trivalent, with its 4f electrons held in the core, so their moment and levels are left out. Its PAW file is pslibrary's, regenerated with an added f projector that was set by agreement with VASP.", "Sm's empty 4f level may really lie below the conduction band, and narrow the gap.", "The gap in r²SCAN is typically 20 to 30% too narrow, by our tests."], "caution": "The crystal's structure or ground state is in some doubt; see the notes after the results.", "structure": {"cell": {"a": 13.71, "b": 16.648, "c": 3.918}, "sites": [["Sm", "4g", 0.2482, 0.106, 0], ["Sm", "4g", 0.3111, 0.8539, 0], ["Sm", "4g", 0.4597, 0.2769, 0], ["In", "2a", 0, 0, 0], ["In", "2c", 0, 0.5, 0], ["S", "4g", 0.1114, 0.2528, 0], ["S", "4g", 0.1121, 0.8851, 0], ["S", "4g", 0.182, 0.7135, 0], ["S", "4g", 0.1896, 0.4801, 0], ["S", "4g", 0.4054, 0.5839, 0], ["S", "4g", 0.4794, 0.1034, 0]], "relaxed_in": "r²SCAN", "starting_structure": "a calculated one from the Materials Project"}, "values": {"filled_shells": {"Sm 5d": {"electrons_per_atom": 1.8, "centre_eV": null, "lower_mark_eV": null, "upper_mark_eV": -1.0}, "In 5s": {"electrons_per_atom": 0.9, "centre_eV": -6.11, "lower_mark_eV": -12.6, "upper_mark_eV": -3.0}, "In 5p": {"electrons_per_atom": 1.5, "centre_eV": null, "lower_mark_eV": null, "upper_mark_eV": -1.6}, "S 3p": {"electrons_per_atom": 4.7, "centre_eV": -2.12, "lower_mark_eV": -4.0, "upper_mark_eV": -0.6}}, "shares_within_0.3_eV_of_the_valence_band_top_percent": {"S 3p": 92, "Sm 5d": 4, "In 5p": 1, "the rest": 3}, "shares_within_0.3_eV_of_the_conduction_band_bottom_percent": {"Sm 5d": 81, "S 3p": 11, "In 5s": 1, "the rest": 7}, "shares_of_the_highest_filled_state_percent": {"S 3p": 95, "Sm 5d": 3, "the rest": 3}, "shares_of_the_lowest_empty_state_percent": {"Sm 5d": 83, "S 3p": 9, "In 5s": 1, "the rest": 7}}, "ground_state": {"method": "r²SCAN", "program": "our DFT code", "energy_above_hull_meV_per_atom": 0, "magnetic_order_without_4f_moments": "none"}, "notes_on_the_results": {"notes": ["Part of Sm 5d lies far down, among the s bands, which pull its lower mark down to −11.3 eV, and can pull its centre too, which comes out at −3.33 eV, so neither is given as a value.", "Part of In 5p lies far down, among the s bands, which pull its lower mark down to −12.3 eV, and can pull its centre too, which comes out at −6.08 eV, so neither is given as a value.", "The remaining notes are on the crystal's structure and ground state.", "The crystal's relaxation moved far from the starting structure.", "The crystal's relaxation began in space group P2_12_12 with 40 atoms in the primitive cell, and ended within 0.03 Å of the higher symmetry of space group Pnnm."]}, "run_times": {"this_property": ["Our DFT code, r²SCAN single point with density of states (40 atoms, 63 k-points, 224-point k-mesh for the density of states): 5.8 min on 16 vCPUs (AMD EPYC)."]}}